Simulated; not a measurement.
{"formula": "Sr2Zn3(PO4)2(TeO3)2", "space_group": "P2_1/c", "property": "infrared spectrum", "method": {"name": "r²SCAN, from the harmonic vibrations at Γ and the Born charges", "program": "dft", "known_error": "In our tests of r²SCAN on 200 measured infrared and Raman lines of 41 crystals, half of the frequencies were within 1.6% and nine in ten within 7%, soft ones worst, but no intensity was compared with a measurement."}, "notes": ["By symmetry, the optical modes are 33Ag + 33Bg, seen in Raman spectra alone; and 35Au + 34Bu, seen in infrared spectra alone.", "Only a few kinds of bond are examined in naming a mode's motion, so it may also stretch others.", "The lines are at their harmonic, transverse frequencies, and a negative one is imaginary. Stability away from Γ wasn't calculated. Intensities are areas, averaged over directions and for a mole of the formula as it's written. A relative one has the largest as 100, and is null where symmetry forbids the line. Brackets give the direction of the field that is absorbed. Only the main shares of the kinetic energy are given.", "The values leave out spin–orbit coupling.", "The remaining notes are on the crystal's structure and ground state.", "The gap in r²SCAN is typically 20 to 30% too narrow, by our tests."], "caution": "Some of these results are doubtful; see the notes after them.", "values": {"infrared_active_lines": 69, "strongest_line_cm-1": null, "as_calculated_for_the_unstable_structure": {"strongest_line_cm-1": 1081, "its_intensity_km_per_mol": 1747, "total_intensity_km_per_mol": 14053, "highest_polar_longitudinal_frequency_cm-1": 1127, "lines": [{"frequency_cm-1": -66, "symmetry": "Au (∥ b)", "relative_intensity": 6, "raman_active": false, "kinetic_energy": "Zn 56%, O 34%"}, {"frequency_cm-1": -66, "symmetry": "Bu (⊥ b)", "relative_intensity": 8, "raman_active": false, "kinetic_energy": "Zn 65%, O 29%"}, {"frequency_cm-1": 47, "symmetry": "Ag", "relative_intensity": null, "raman_active": true, "kinetic_energy": "Sr 36%, O 29%, Zn 23%"}, {"frequency_cm-1": 50, "symmetry": "Au (∥ b)", "relative_intensity": 0, "raman_active": false, "kinetic_energy": "Te 49%, Zn 31%, O 19%"}, {"frequency_cm-1": 53, "symmetry": "Bu (⊥ b)", "relative_intensity": 0, "raman_active": false, "kinetic_energy": "Te 64%, O 22%"}, {"frequency_cm-1": 61, "symmetry": "Bg", "relative_intensity": null, "raman_active": true, "kinetic_energy": "Sr 44%, O 27%"}, {"frequency_cm-1": 70, "symmetry": "Au (∥ b)", "relative_intensity": 0, "raman_active": false, "kinetic_energy": "Te 39%, O 25%, Zn 19%"}, {"frequency_cm-1": 72, "symmetry": "Bg", "relative_intensity": null, "raman_active": true, "kinetic_energy": "Te 35%, O 33%, Sr 22%"}, {"frequency_cm-1": 73, "symmetry": "Ag", "relative_intensity": null, "raman_active": true, "kinetic_energy": "Te 39%, O 30%, Sr 23%"}, {"frequency_cm-1": 80, "symmetry": "Bu (⊥ b)", "relative_intensity": 0, "raman_active": false, "kinetic_energy": "Zn 26%, O 25%, Sr 23%"}, {"frequency_cm-1": 94, "symmetry": "Au (∥ b)", "relative_intensity": 0, "raman_active": false, "kinetic_energy": "Te 40%, Sr 29%, O 18%"}, {"frequency_cm-1": 95, "symmetry": "Ag", "relative_intensity": null, "raman_active": true, "kinetic_energy": "Zn 34%, O 27%, Te 20%"}, {"frequency_cm-1": 98, "symmetry": "Bu (⊥ b)", "relative_intensity": 2, "raman_active": false, "kinetic_energy": "O 69%, Zn 23%"}, {"frequency_cm-1": 101, "symmetry": "Bg", "relative_intensity": null, "raman_active": true, "kinetic_energy": "Te 41%, O 32%, Zn 22%"}, {"frequency_cm-1": 103, "symmetry": "Ag", "relative_intensity": null, "raman_active": true, "kinetic_energy": "Te 46%, O 36%"}, {"frequency_cm-1": 103, "symmetry": "Au (∥ b)", "relative_intensity": 10, "raman_active": false, "kinetic_energy": "Sr 45%, O 33%"}, {"frequency_cm-1": 106, "symmetry": "Au (∥ b)", "relative_intensity": 1, "raman_active": false, "kinetic_energy": "Zn 49%, O 23%, Sr 21%"}, {"frequency_cm-1": 107, "symmetry": "Ag", "relative_intensity": null, "raman_active": true, "kinetic_energy": "Sr 56%, O 21%"}, {"frequency_cm-1": 108, "symmetry": "Bg", "relative_intensity": null, "raman_active": true, "kinetic_energy": "Te 41%, O 33%, Zn 22%"}, {"frequency_cm-1": 112, "symmetry": "Ag", "relative_intensity": null, "raman_active": true, "kinetic_energy": "Te 31%, Zn 23%, O 22%"}, {"frequency_cm-1": 117, "symmetry": "Bg", "relative_intensity": null, "raman_active": true, "kinetic_energy": "O 48%, Zn 26%, Sr 17%"}, {"frequency_cm-1": 121, "symmetry": "Au (∥ b)", "relative_intensity": 2, "raman_active": false, "kinetic_energy": "Sr 44%, Zn 31%, O 18%"}, {"frequency_cm-1": 122, "symmetry": "Bu (⊥ b)", "relative_intensity": 0, "raman_active": false, "kinetic_energy": "O 39%, Zn 36%, Sr 20%"}, {"frequency_cm-1": 128, "symmetry": "Bg", "relative_intensity": null, "raman_active": true, "kinetic_energy": "O 35%, Te 25%, Zn 22%"}, {"frequency_cm-1": 131, "symmetry": "Bu (⊥ b)", "relative_intensity": 0, "raman_active": false, "kinetic_energy": "Zn 40%, Te 25%, O 20%"}, {"frequency_cm-1": 131, "symmetry": "Bg", "relative_intensity": null, "raman_active": true, "kinetic_energy": "Sr 45%, O 26%, Te 21%"}, {"frequency_cm-1": 132, "symmetry": "Ag", "relative_intensity": null, "raman_active": true, "kinetic_energy": "O 50%, Zn 25%"}, {"frequency_cm-1": 133, "symmetry": "Bu (⊥ b)", "relative_intensity": 0, "raman_active": false, "kinetic_energy": "Zn 41%, Sr 34%, O 19%"}, {"frequency_cm-1": 134, "symmetry": "Au (∥ b)", "relative_intensity": 1, "raman_active": false, "kinetic_energy": "Sr 32%, Zn 30%, O 21%"}, {"frequency_cm-1": 137, "symmetry": "Au (∥ b)", "relative_intensity": 0, "raman_active": false, "kinetic_energy": "Zn 46%, Sr 32%, O 17%"}, {"frequency_cm-1": 137, "symmetry": "Ag", "relative_intensity": null, "raman_active": true, "kinetic_energy": "Sr 64%, O 21%"}, {"frequency_cm-1": 138, "symmetry": "Bu (⊥ b)", "relative_intensity": 5, "raman_active": false, "kinetic_energy": "Sr 55%, O 19%, Zn 15%"}, {"frequency_cm-1": 139, "symmetry": "Bg", "relative_intensity": null, "raman_active": true, "kinetic_energy": "O 41%, Sr 34%"}, {"frequency_cm-1": 144, "symmetry": "Au (∥ b)", "relative_intensity": 0, "raman_active": false, "kinetic_energy": "O 53%, Zn 36%"}, {"frequency_cm-1": 145, "symmetry": "Bu (⊥ b)", "relative_intensity": 3, "raman_active": false, "kinetic_energy": "O 43%, Zn 32%"}, {"frequency_cm-1": 156, "symmetry": "Au (∥ b)", "relative_intensity": 1, "raman_active": false, "kinetic_energy": "O 66%"}, {"frequency_cm-1": 157, "symmetry": "Ag", "relative_intensity": null, "raman_active": true, "kinetic_energy": "O 74%"}, {"frequency_cm-1": 161, "symmetry": "Bg", "relative_intensity": null, "raman_active": true, "kinetic_energy": "O 54%, Sr 28%"}, {"frequency_cm-1": 162, "symmetry": "Au (∥ b)", "relative_intensity": 11, "raman_active": false, "kinetic_energy": "O 59%"}, {"frequency_cm-1": 162, "symmetry": "Ag", "relative_intensity": null, "raman_active": true, "kinetic_energy": "O 64%"}, {"frequency_cm-1": 166, "symmetry": "Bu (⊥ b)", "relative_intensity": 20, "raman_active": false, "kinetic_energy": "O 64%"}, {"frequency_cm-1": 169, "symmetry": "Bg", "relative_intensity": null, "raman_active": true, "kinetic_energy": "O 39%, Zn 31%, Sr 21%"}, {"frequency_cm-1": 176, "symmetry": "Ag", "relative_intensity": null, "raman_active": true, "kinetic_energy": "O 61%, P 19%", "motion": "shifts PO₄ groups"}, {"frequency_cm-1": 181, "symmetry": "Bu (⊥ b)", "relative_intensity": 2, "raman_active": false, "kinetic_energy": "Zn 43%, Sr 30%, O 19%"}, {"frequency_cm-1": 184, "symmetry": "Bg", "relative_intensity": null, "raman_active": true, "kinetic_energy": "O 35%, Sr 30%"}, {"frequency_cm-1": 189, "symmetry": "Bu (⊥ b)", "relative_intensity": 11, "raman_active": false, "kinetic_energy": "O 52%, Zn 18%"}, {"frequency_cm-1": 189, "symmetry": "Au (∥ b)", "relative_intensity": 2, "raman_active": false, "kinetic_energy": "O 73%"}, {"frequency_cm-1": 193, "symmetry": "Bu (⊥ b)", "relative_intensity": 13, "raman_active": false, "kinetic_energy": "O 46%, Sr 29%"}, {"frequency_cm-1": 194, "symmetry": "Au (∥ b)", "relative_intensity": 2, "raman_active": false, "kinetic_energy": "O 60%, Zn 15%"}, {"frequency_cm-1": 195, "symmetry": "Ag", "relative_intensity": null, "raman_active": true, "kinetic_energy": "O 34%, Zn 24%, Sr 18%"}, {"frequency_cm-1": 195, "symmetry": "Bg", "relative_intensity": null, "raman_active": true, "kinetic_energy": "O 48%, Zn 35%, Te 15%"}, {"frequency_cm-1": 199, "symmetry": "Ag", "relative_intensity": null, "raman_active": true, "kinetic_energy": "O 38%, Zn 23%, Te 19%"}, {"frequency_cm-1": 203, "symmetry": "Bg", "relative_intensity": null, "raman_active": true, "kinetic_energy": "O 50%, Sr 18%, Zn 16%"}, {"frequency_cm-1": 204, "symmetry": "Ag", "relative_intensity": null, "raman_active": true, "kinetic_energy": "O 56%, Zn 20%"}, {"frequency_cm-1": 205, "symmetry": "Au (∥ b)", "relative_intensity": 14, "raman_active": false, "kinetic_energy": "O 47%, Zn 24%"}, {"frequency_cm-1": 208, "symmetry": "Bu (⊥ b)", "relative_intensity": 7, "raman_active": false, "kinetic_energy": "O 57%, Zn 18%"}, {"frequency_cm-1": 219, "symmetry": "Bg", "relative_intensity": null, "raman_active": true, "kinetic_energy": "O 62%"}, {"frequency_cm-1": 220, "symmetry": "Bu (⊥ b)", "relative_intensity": 2, "raman_active": false, "kinetic_energy": "O 47%, Zn 46%"}, {"frequency_cm-1": 221, "symmetry": "Au (∥ b)", "relative_intensity": 0, "raman_active": false, "kinetic_energy": "Zn 45%, O 43%"}, {"frequency_cm-1": 230, "symmetry": "Ag", "relative_intensity": null, "raman_active": true, "kinetic_energy": "O 73%, Zn 16%"}, {"frequency_cm-1": 232, "symmetry": "Au (∥ b)", "relative_intensity": 6, "raman_active": false, "kinetic_energy": "O 55%, Zn 27%"}, {"frequency_cm-1": 242, "symmetry": "Bu (⊥ b)", "relative_intensity": 15, "raman_active": false, "kinetic_energy": "O 69%, Zn 17%"}, {"frequency_cm-1": 249, "symmetry": "Bg", "relative_intensity": null, "raman_active": true, "kinetic_energy": "O 78%"}, {"frequency_cm-1": 256, "symmetry": "Ag", "relative_intensity": null, "raman_active": true, "kinetic_energy": "O 85%"}, {"frequency_cm-1": 260, "symmetry": "Bu (⊥ b)", "relative_intensity": 0, "raman_active": false, "kinetic_energy": "O 43%, Te 28%, Zn 26%"}, {"frequency_cm-1": 262, "symmetry": "Bg", "relative_intensity": null, "raman_active": true, "kinetic_energy": "O 68%"}, {"frequency_cm-1": 270, "symmetry": "Au (∥ b)", "relative_intensity": 4, "raman_active": false, "kinetic_energy": "O 49%, Zn 29%, Te 18%"}, {"frequency_cm-1": 287, "symmetry": "Ag", "relative_intensity": null, "raman_active": true, "kinetic_energy": "O 67%, Te 22%"}, {"frequency_cm-1": 287, "symmetry": "Bg", "relative_intensity": null, "raman_active": true, "kinetic_energy": "O 71%, Te 24%"}, {"frequency_cm-1": 292, "symmetry": "Bu (⊥ b)", "relative_intensity": 6, "raman_active": false, "kinetic_energy": "O 72%, Zn 16%"}, {"frequency_cm-1": 299, "symmetry": "Au (∥ b)", "relative_intensity": 0, "raman_active": false, "kinetic_energy": "O 72%, Zn 16%"}, {"frequency_cm-1": 310, "symmetry": "Au (∥ b)", "relative_intensity": 10, "raman_active": false, "kinetic_energy": "O 72%, Zn 21%"}, {"frequency_cm-1": 310, "symmetry": "Ag", "relative_intensity": null, "raman_active": true, "kinetic_energy": "O 73%, Zn 20%"}, {"frequency_cm-1": 321, "symmetry": "Bu (⊥ b)", "relative_intensity": 3, "raman_active": false, "kinetic_energy": "O 81%"}, {"frequency_cm-1": 327, "symmetry": "Bg", "relative_intensity": null, "raman_active": true, "kinetic_energy": "O 75%, Zn 16%"}, {"frequency_cm-1": 398, "symmetry": "Bu (⊥ b)", "relative_intensity": 5, "raman_active": false, "kinetic_energy": "O 78%, Zn 17%"}, {"frequency_cm-1": 399, "symmetry": "Au (∥ b)", "relative_intensity": 15, "raman_active": false, "kinetic_energy": "O 80%, Zn 16%"}, {"frequency_cm-1": 402, "symmetry": "Ag", "relative_intensity": null, "raman_active": true, "kinetic_energy": "O 88%"}, {"frequency_cm-1": 402, "symmetry": "Bg", "relative_intensity": null, "raman_active": true, "kinetic_energy": "O 87%"}, {"frequency_cm-1": 417, "symmetry": "Ag", "relative_intensity": null, "raman_active": true, "kinetic_energy": "O 93%", "motion": "bends PO₄ groups"}, {"frequency_cm-1": 419, "symmetry": "Au (∥ b)", "relative_intensity": 0, "raman_active": false, "kinetic_energy": "O 92%", "motion": "bends PO₄ groups"}, {"frequency_cm-1": 432, "symmetry": "Bu (⊥ b)", "relative_intensity": 11, "raman_active": false, "kinetic_energy": "O 93%", "motion": "bends PO₄ groups"}, {"frequency_cm-1": 438, "symmetry": "Bg", "relative_intensity": null, "raman_active": true, "kinetic_energy": "O 94%", "motion": "bends PO₄ groups"}, {"frequency_cm-1": 449, "symmetry": "Bu (⊥ b)", "relative_intensity": 7, "raman_active": false, "kinetic_energy": "O 95%", "motion": "bends PO₄ groups"}, {"frequency_cm-1": 449, "symmetry": "Au (∥ b)", "relative_intensity": 19, "raman_active": false, "kinetic_energy": "O 96%", "motion": "bends PO₄ groups"}, {"frequency_cm-1": 450, "symmetry": "Ag", "relative_intensity": null, "raman_active": true, "kinetic_energy": "O 97%", "motion": "bends PO₄ groups"}, {"frequency_cm-1": 453, "symmetry": "Bg", "relative_intensity": null, "raman_active": true, "kinetic_energy": "O 90%", "motion": "bends PO₄ groups"}, {"frequency_cm-1": 460, "symmetry": "Au (∥ b)", "relative_intensity": 11, "raman_active": false, "kinetic_energy": "O 92%"}, {"frequency_cm-1": 468, "symmetry": "Bu (⊥ b)", "relative_intensity": 12, "raman_active": false, "kinetic_energy": "O 91%"}, {"frequency_cm-1": 473, "symmetry": "Ag", "relative_intensity": null, "raman_active": true, "kinetic_energy": "O 94%"}, {"frequency_cm-1": 474, "symmetry": "Bg", "relative_intensity": null, "raman_active": true, "kinetic_energy": "O 95%"}, {"frequency_cm-1": 513, "symmetry": "Ag", "relative_intensity": null, "raman_active": true, "kinetic_energy": "O 87%"}, {"frequency_cm-1": 515, "symmetry": "Bg", "relative_intensity": null, "raman_active": true, "kinetic_energy": "O 88%"}, {"frequency_cm-1": 516, "symmetry": "Bu (⊥ b)", "relative_intensity": 31, "raman_active": false, "kinetic_energy": "O 80%"}, {"frequency_cm-1": 529, "symmetry": "Au (∥ b)", "relative_intensity": 15, "raman_active": false, "kinetic_energy": "O 82%"}, {"frequency_cm-1": 538, "symmetry": "Bu (⊥ b)", "relative_intensity": 9, "raman_active": false, "kinetic_energy": "O 76%, P 23%", "motion": "bends PO₄ groups"}, {"frequency_cm-1": 545, "symmetry": "Ag", "relative_intensity": null, "raman_active": true, "kinetic_energy": "O 78%, P 21%", "motion": "bends PO₄ groups"}, {"frequency_cm-1": 550, "symmetry": "Au (∥ b)", "relative_intensity": 0, "raman_active": false, "kinetic_energy": "O 77%, P 20%", "motion": "bends PO₄ groups"}, {"frequency_cm-1": 551, "symmetry": "Bg", "relative_intensity": null, "raman_active": true, "kinetic_energy": "O 83%, P 16%", "motion": "bends PO₄ groups"}, {"frequency_cm-1": 554, "symmetry": "Ag", "relative_intensity": null, "raman_active": true, "kinetic_energy": "O 71%, P 28%", "motion": "bends PO₄ groups"}, {"frequency_cm-1": 556, "symmetry": "Au (∥ b)", "relative_intensity": 15, "raman_active": false, "kinetic_energy": "O 71%, P 27%", "motion": "bends PO₄ groups"}, {"frequency_cm-1": 582, "symmetry": "Bu (⊥ b)", "relative_intensity": 8, "raman_active": false, "kinetic_energy": "O 78%, P 21%", "motion": "bends PO₄ groups"}, {"frequency_cm-1": 583, "symmetry": "Bg", "relative_intensity": null, "raman_active": true, "kinetic_energy": "O 78%, P 21%", "motion": "bends PO₄ groups"}, {"frequency_cm-1": 617, "symmetry": "Bu (⊥ b)", "relative_intensity": 27, "raman_active": false, "kinetic_energy": "O 77%, P 20%", "motion": "bends PO₄ groups"}, {"frequency_cm-1": 618, "symmetry": "Bg", "relative_intensity": null, "raman_active": true, "kinetic_energy": "O 77%, P 21%", "motion": "bends PO₄ groups"}, {"frequency_cm-1": 621, "symmetry": "Ag", "relative_intensity": null, "raman_active": true, "kinetic_energy": "O 77%, P 21%", "motion": "bends PO₄ groups"}, {"frequency_cm-1": 621, "symmetry": "Au (∥ b)", "relative_intensity": 0, "raman_active": false, "kinetic_energy": "O 77%, P 21%", "motion": "bends PO₄ groups"}, {"frequency_cm-1": 645, "symmetry": "Bu (⊥ b)", "relative_intensity": 6, "raman_active": false, "kinetic_energy": "O 93%", "motion": "stretches Te–O and Zn–O"}, {"frequency_cm-1": 646, "symmetry": "Ag", "relative_intensity": null, "raman_active": true, "kinetic_energy": "O 92%", "motion": "stretches Te–O"}, {"frequency_cm-1": 647, "symmetry": "Au (∥ b)", "relative_intensity": 49, "raman_active": false, "kinetic_energy": "O 93%", "motion": "stretches Te–O and Zn–O"}, {"frequency_cm-1": 647, "symmetry": "Bg", "relative_intensity": null, "raman_active": true, "kinetic_energy": "O 92%", "motion": "stretches Te–O"}, {"frequency_cm-1": 678, "symmetry": "Au (∥ b)", "relative_intensity": 0, "raman_active": false, "kinetic_energy": "O 90%", "motion": "stretches Te–O"}, {"frequency_cm-1": 678, "symmetry": "Bu (⊥ b)", "relative_intensity": 69, "raman_active": false, "kinetic_energy": "O 90%", "motion": "stretches Te–O"}, {"frequency_cm-1": 693, "symmetry": "Bg", "relative_intensity": null, "raman_active": true, "kinetic_energy": "O 92%", "motion": "stretches Te–O"}, {"frequency_cm-1": 693, "symmetry": "Ag", "relative_intensity": null, "raman_active": true, "kinetic_energy": "O 92%", "motion": "stretches Te–O"}, {"frequency_cm-1": 748, "symmetry": "Ag", "relative_intensity": null, "raman_active": true, "kinetic_energy": "O 95%", "motion": "stretches Te–O and Zn–O"}, {"frequency_cm-1": 749, "symmetry": "Bg", "relative_intensity": null, "raman_active": true, "kinetic_energy": "O 95%", "motion": "stretches Te–O and Zn–O"}, {"frequency_cm-1": 754, "symmetry": "Bu (⊥ b)", "relative_intensity": 27, "raman_active": false, "kinetic_energy": "O 93%", "motion": "stretches Te–O"}, {"frequency_cm-1": 770, "symmetry": "Au (∥ b)", "relative_intensity": 0, "raman_active": false, "kinetic_energy": "O 93%", "motion": "stretches Te–O"}, {"frequency_cm-1": 935, "symmetry": "Ag", "relative_intensity": null, "raman_active": true, "kinetic_energy": "O 81%, P 19%", "motion": "stretches P–O"}, {"frequency_cm-1": 936, "symmetry": "Au (∥ b)", "relative_intensity": 8, "raman_active": false, "kinetic_energy": "O 81%, P 18%", "motion": "stretches P–O"}, {"frequency_cm-1": 940, "symmetry": "Bu (⊥ b)", "relative_intensity": 15, "raman_active": false, "kinetic_energy": "O 91%", "motion": "stretches P–O"}, {"frequency_cm-1": 944, "symmetry": "Bg", "relative_intensity": null, "raman_active": true, "kinetic_energy": "O 96%", "motion": "stretches P–O symmetrically"}, {"frequency_cm-1": 974, "symmetry": "Ag", "relative_intensity": null, "raman_active": true, "kinetic_energy": "O 77%, P 23%", "motion": "stretches P–O"}, {"frequency_cm-1": 974, "symmetry": "Au (∥ b)", "relative_intensity": 27, "raman_active": false, "kinetic_energy": "O 76%, P 24%", "motion": "stretches P–O"}, {"frequency_cm-1": 999, "symmetry": "Bu (⊥ b)", "relative_intensity": 78, "raman_active": false, "kinetic_energy": "O 67%, P 33%", "motion": "stretches P–O antisymmetrically"}, {"frequency_cm-1": 1027, "symmetry": "Bg", "relative_intensity": null, "raman_active": true, "kinetic_energy": "O 61%, P 39%", "motion": "stretches P–O antisymmetrically"}, {"frequency_cm-1": 1039, "symmetry": "Au (∥ b)", "relative_intensity": 57, "raman_active": false, "kinetic_energy": "O 60%, P 40%", "motion": "stretches P–O antisymmetrically"}, {"frequency_cm-1": 1042, "symmetry": "Ag", "relative_intensity": null, "raman_active": true, "kinetic_energy": "O 60%, P 40%", "motion": "stretches P–O antisymmetrically"}, {"frequency_cm-1": 1042, "symmetry": "Bu (⊥ b)", "relative_intensity": 7, "raman_active": false, "kinetic_energy": "O 58%, P 42%", "motion": "stretches P–O antisymmetrically"}, {"frequency_cm-1": 1052, "symmetry": "Bg", "relative_intensity": null, "raman_active": true, "kinetic_energy": "O 58%, P 42%", "motion": "stretches P–O antisymmetrically"}, {"frequency_cm-1": 1081, "symmetry": "Bu (⊥ b)", "relative_intensity": 100, "raman_active": false, "kinetic_energy": "O 56%, P 44%", "motion": "stretches P–O antisymmetrically"}, {"frequency_cm-1": 1081, "symmetry": "Au (∥ b)", "relative_intensity": 1, "raman_active": false, "kinetic_energy": "O 57%, P 43%", "motion": "stretches P–O antisymmetrically"}, {"frequency_cm-1": 1081, "symmetry": "Ag", "relative_intensity": null, "raman_active": true, "kinetic_energy": "O 57%, P 43%", "motion": "stretches P–O antisymmetrically"}, {"frequency_cm-1": 1098, "symmetry": "Bg", "relative_intensity": null, "raman_active": true, "kinetic_energy": "O 57%, P 43%", "motion": "stretches P–O antisymmetrically"}]}}, "structure": {"cell": {"a": 5.232, "b": 7.83, "c": 15.321, "beta": 90.85}, "sites": [["Sr", "4e", 0.4998, 0.0487, 0.7984], ["Zn", "2a", 0, 0, 0], ["Zn", "4e", 0.0111, 0.1128, 0.3827], ["P", "4e", 0.0476, 0.2389, 0.1932], ["Te", "4e", 0.4901, 0.2284, 0.5087], ["O", "4e", 0.1147, 0.1097, 0.1216], ["O", "4e", 0.1596, 0.0842, 0.67], ["O", "4e", 0.2035, 0.1844, 0.2767], ["O", "4e", 0.2381, 0.7426, 0.2888], ["O", "4e", 0.2482, 0.7357, 0.5735], ["O", "4e", 0.2921, 0.0486, 0.4595], ["O", "4e", 0.2937, 0.1031, 0.9467]], "relaxed_in": "r²SCAN", "starting_structure": "a measured one from the Crystallography Open Database"}, "ground_state": {"method": "r²SCAN", "program": "dft", "energy_above_hull_meV_per_atom": 0, "magnetic_order": "none"}, "notes_on_the_results": {"notes": ["No line or strength counts as a value, since the structure is unstable.", "The Born charges, as means over directions and each element's atoms, are 2.55 for Sr, 2.31 for Zn, 3.45 for P, 3.55 for Te and −1.86 for O. A line's dipole needn't follow from the mean Born charges, since their principal values run from 1.90 to 2.93 for Zn, from 2.28 to 4.80 for Te and from −2.99 to −0.86 for O.", "An imaginary frequency means that in r²SCAN the crystal would distort along that vibration. Moving the atoms along the vibration at 66i cm⁻¹ would lower the space group to P2_1."]}, "run_times": {"this_property": ["r²SCAN DFPT Γ-point phonons, permittivity and Born charges with their ground state (46 atoms, 16 k-points, further k-points of its own for the field's response): 7.8 min on 16 vCPUs (Intel Xeon)."]}}